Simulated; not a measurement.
{"formula": "BaPtSn2", "space_group": "R-3m", "property": "electric field gradients and quadrupole couplings", "method": {"name": "r²SCAN", "program": "dft", "known_error": "These runs use's own PAW data, which differ from the ground state's."}, "notes": ["The gradients are for atoms at rest. Vzz is the tensor's principal value of largest size. A coupling is the size of eQVzz/h, for the isotope's tabulated quadrupole moment Q (Stone, IAEA, INDC(NDS)-0833, 2021).", "Spin–orbit coupling is left out, which can move the gradients at and beside Pt and Sn. In our tests it moved some heavy elements' by next to nothing, and Bi's in Bi₂Se₃ by over half.", "We haven't compared a gradient at Pt with measurement, so the known error doesn't cover it."], "caution": "Some of these results are doubtful; see the notes after them.", "values": {"sites": {"Ba": {"Vzz_1e21_V_per_m2": 2.31, "asymmetry": 0.0, "isotope": "137Ba", "quadrupole_coupling_size_MHz": 13.2, "highest_NQR_line_MHz": 6.6}, "Pt": {"Vzz_1e21_V_per_m2": 11.5, "asymmetry": 0.0, "Vzz_axis": "along c"}, "Sn": {"Vzz_1e21_V_per_m2": null}}}, "structure": {"cell": {"a": 4.534, "c": 19.206}, "sites": [["Ba", "3a", 0, 0, 0], ["Pt", "3b", 0, 0, 0.5], ["Sn", "6c", 0, 0, 0.2131]], "relaxed_in": "r²SCAN", "starting_structure": "a calculated one from the Alexandria database"}, "ground_state": {"method": "r²SCAN", "program": "dft", "energy_above_hull_meV_per_atom": 24, "magnetic_order": "none"}, "notes_on_the_results": {"notes": ["In 10²¹ V/m², Vzz comes out as −0.4 (asymmetry 0.00) at Sn. That isn't given as a value, since it changes much with the k-points.", "By Löwdin's projections in the DFT code, Pt's d orbitals hold 9.10 electrons, and dxy + dx²−y² − (dxz + dyz)/2 − dz² is −0.19, with z along the axis of Vzz. These counts move charge from anions to cations, so they compare only between sites with like neighbours, and to about 0.03 electron. A positive imbalance makes Vzz more positive, but uneven p orbitals, which aren't counted, often outweigh it.", "The gradient at Pt is what is left of large parts that cancel.", "At Ba, a coarser mesh of k-points may change the gradient by up to a quarter, or by 0.04 × 10²¹ V/m² where it is small.", "The remaining notes are on the crystal's structure and ground state.", "Another structure of this formula, one from Alexandria in space group Cmcm, lies 23 meV per atom below the crystal."]}, "run_times": {"this_property": ["r²SCAN single point with electric field gradients (4 atoms, 10,976 k-points): 42 s on 4 vCPUs (Intel Xeon).", "r²SCAN single point with electric field gradients on a coarser k-mesh as a check (4 atoms, 4,000 k-points): 35 s on 4 vCPUs (Intel Xeon).", "r²SCAN single point (4 atoms, 2,048 k-points): 13 s on 4 vCPUs (AMD EPYC).", "Together these used 6.0 vCPU-minutes."]}}